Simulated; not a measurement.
{"material": "amorphous BInO₃ on 4H-SiC", "family": "amorphous insulators on GaN and silicon carbide", "design": {"channel": "4H-SiC", "host": "B", "guest": "In", "share": 0.5, "nitrogen": 0}, "what": "one periodic stack of amorphous BInO₃ and 4H-SiC(0001), with two interfaces", "formula": "In23B23C120H24O81Si120", "method": "Quenched from the melt with the learned potential PET-MAD, and partly relaxed in r²SCAN with the channel's inner planes held. The barriers use this stack's line-up, HSE06 edges for the channel, and dielectric-dependent PBE0 edges for the vibrating glass. The channel is two mirrored halves, whose backs are capped with hydrogen and face each other across a gap.", "check_against_measurements": {"summary": "Barriers for holes were compared with 18 photoemission values from three groups, mostly of simple oxides on GaN. A change of insulator within one group's values was 0.63 eV off, against 1.03 eV for predicting no change, but among the metal oxides alone it was hardly better than predicting no change. Barriers for electrons failed the same check (1.6 eV off, no better than no change), and oxynitrides, the interface's own dipole and the other properties are unchecked.", "properties": {"barrier for holes": {"bar": "missed, with an error in a change of 0.63 eV, where 0.5 was allowed and predicting no change gives 1.03", "least_change_taken_as_resolved": "0.65 eV"}}, "failed": {"barrier for electrons": "an error in a change of 1.63 eV, against a bar of 0.50 and 1.60 for predicting no change"}}, "known_limit": "Against 12 measured cases on GaN and SiC, ten of this method's conduction edges were within about 0.8 eV, as often high as low. MgO's was about 3 eV too low, and that of an oxide of Al and Ti 1.5 eV too high. So a change in the barrier for electrons between insulators was no better than predicting none.", "caveats": ["By our own rule, a cell is partly crystallised if its cations' strongest Bragg peak is over half a perfect crystal's. Glassy ones have 0.15 to 0.4 of it, and some lie between.", "The hybrid's gaps of these glasses can miss those of real films by about 2 eV either way. Silica's is 9.9 eV against a measured 8.9 (Afanas'ev and Stesmans, 2000), and MgO's barriers on GaN are 2.3 eV for holes and 0.1 for electrons, against a measured 1.2 and 2.8 (Supardan and colleagues, 2019)."], "quench_ps": 13.8, "partly_crystallised": false, "strongest_bragg_peak_of_the_cations": 0.181, "barriers_ev": {"electrons": -0.614, "holes": 2.364}, "r2scan_gap_at_one_k_point_ev": 2.109, "largest_force_left_ev_angstrom": 0.319, "structure_from_learned_potential": {"lattice_angstrom": [[9.228, 5.328, 0.0], [-9.228, 5.328, 0.0], [0.0, 0.0, 45.29]], "sites_fractional": [["Si", 0.0029, 0.5059, 0.6084], ["Si", 0.1716, 0.8378, 0.604], ["Si", 0.0007, 0.0002, 0.6061], ["Si", 0.1725, 0.3317, 0.606], ["Si", 0.3353, 0.6689, 0.6072], ["Si", 0.3345, 0.1692, 0.6037], ["Si", 0.5032, 0.5032, 0.605], ["Si", 0.6696, 0.8353, 0.6065], ["Si", 0.5045, 0.0037, 0.6032], ["Si", 0.6654, 0.3328, 0.6047], ["Si", 0.8414, 0.6723, 0.6049], ["Si", 0.8284, 0.164, 0.6061], ["C", 0.1692, 0.6677, 0.5919], ["C", 0.3384, 0.0051, 0.5906], ["C", 0.167, 0.1655, 0.5909], ["C", 0.3352, 0.5018, 0.592], ["C", 0.5024, 0.8341, 0.5919], ["C", 0.5004, 0.3359, 0.5907], ["C", 0.6707, 0.6695, 0.5918], ["C", 0.8341, 0.001, 0.5919], ["C", 0.6691, 0.1699, 0.5899], ["C", 0.8349, 0.5011, 0.5921], ["C", 0.0035, 0.8367, 0.5906], ["C", 0.0019, 0.3339, 0.5948], ["Si", 0.1668, 0.6662, 0.5502], ["Si", 0.3342, 0.001, 0.5491], ["Si", 0.1663, 0.1662, 0.5494], ["Si", 0.3334, 0.5004, 0.55], ["Si", 0.5003, 0.8329, 0.55], ["Si", 0.5, 0.334, 0.5493], ["Si", 0.6674, 0.6673, 0.5499], ["Si", 0.8331, 0.9999, 0.5501], ["Si", 0.6674, 0.1674, 0.5491], ["Si", 0.834, 0.5003, 0.5501], ["Si", 0.0002, 0.8338, 0.5494], ["Si", 0.0003, 0.3336, 0.551], ["C", 0.1667, 0.5, 0.5357], ["C", 0.3333, 0.8333, 0.5357], ["C", 0.1667, 1.0, 0.5357], ["C", 0.3333, 0.3333, 0.5357], ["C", 0.5, 0.6667, 0.5357], ["C", 0.5, 0.1667, 0.5357], ["C", 0.6667, 0.5, 0.5357], ["C", 0.8333, 0.8333, 0.5357], ["C", 0.6667, 1.0, 0.5357], ["C", 0.8333, 0.3333, 0.5357], ["C", 0.0, 0.6667, 0.5357], ["C", 0.0, 0.1667, 0.5357], ["Si", 0.1667, 0.5, 0.4939], ["Si", 0.3333, 0.8333, 0.4939], ["Si", 0.1667, 1.0, 0.4939], ["Si", 0.3333, 0.3333, 0.4939], ["Si", 0.5, 0.6667, 0.4939], ["Si", 0.5, 0.1667, 0.4939], ["Si", 0.6667, 0.5, 0.4939], ["Si", 0.8333, 0.8333, 0.4939], ["Si", 0.6667, 1.0, 0.4939], ["Si", 0.8333, 0.3333, 0.4939], ["Si", 0.0, 0.6667, 0.4939], ["Si", 0.0, 0.1667, 0.4939], ["C", 0.1667, 0.6667, 0.48], ["C", 0.3333, 0.0, 0.48], ["C", 0.1667, 0.1667, 0.48], ["C", 0.3333, 0.5, 0.48], ["C", 0.5, 0.8333, 0.48], ["C", 0.5, 0.3333, 0.48], ["C", 0.6667, 0.6667, 0.48], ["C", 0.8333, 0.0, 0.48], ["C", 0.6667, 0.1667, 0.48], ["C", 0.8333, 0.5, 0.48], ["C", 0.0, 0.8333, 0.48], ["C", 0.0, 0.3333, 0.48], ["Si", 0.1667, 0.6667, 0.4383], ["Si", 0.3333, 0.0, 0.4383], ["Si", 0.1667, 0.1667, 0.4383], ["Si", 0.3333, 0.5, 0.4383], ["Si", 0.5, 0.8333, 0.4383], ["Si", 0.5, 0.3333, 0.4383], ["Si", 0.6667, 0.6667, 0.4383], ["Si", 0.8333, 0.0, 0.4383], ["Si", 0.6667, 0.1667, 0.4383], ["Si", 0.8333, 0.5, 0.4383], ["Si", 0.0, 0.8333, 0.4383], ["Si", 0.0, 0.3333, 0.4383], ["C", 1.0, 0.5, 0.4245], ["C", 0.1667, 0.8333, 0.4245], ["C", 0.0, 0.0, 0.4245], ["C", 0.1667, 0.3333, 0.4245], ["C", 0.3333, 0.6667, 0.4245], ["C", 0.3333, 0.1667, 0.4245], ["C", 0.5, 0.5, 0.4245], ["C", 0.6667, 0.8333, 0.4245], ["C", 0.5, 1.0, 0.4245], ["C", 0.6667, 0.3333, 0.4245], ["C", 0.8333, 0.6667, 0.4245], ["C", 0.8333, 0.1667, 0.4245], ["Si", 1.0, 0.5, 0.3827], ["Si", 0.1667, 0.8333, 0.3827], ["Si", 0.0, 0.0, 0.3827], ["Si", 0.1667, 0.3333, 0.3827], ["Si", 0.3333, 0.6667, 0.3827], ["Si", 0.3333, 0.1667, 0.3827], ["Si", 0.5, 0.5, 0.3827], ["Si", 0.6667, 0.8333, 0.3827], ["Si", 0.5, 1.0, 0.3827], ["Si", 0.6667, 0.3333, 0.3827], ["Si", 0.8333, 0.6667, 0.3827], ["Si", 0.8333, 0.1667, 0.3827], ["C", 0.1667, 0.6667, 0.3688], ["C", 0.3333, 0.0, 0.3688], ["C", 0.1667, 0.1667, 0.3688], ["C", 0.3333, 0.5, 0.3688], ["C", 0.5, 0.8333, 0.3688], ["C", 0.5, 0.3333, 0.3688], ["C", 0.6667, 0.6667, 0.3688], ["C", 0.8333, 0.0, 0.3688], ["C", 0.6667, 0.1667, 0.3688], ["C", 0.8333, 0.5, 0.3688], ["C", 0.0, 0.8333, 0.3688], ["C", 0.0, 0.3333, 0.3688], ["H", 0.1667, 0.6667, 0.3452], ["H", 0.3333, 0.0, 0.3452], ["H", 0.1667, 0.1667, 0.3452], ["H", 0.3333, 0.5, 0.3452], ["H", 0.5, 0.8333, 0.3452], ["H", 0.5, 0.3333, 0.3452], ["H", 0.6667, 0.6667, 0.3452], ["H", 0.8333, 0.0, 0.3452], ["H", 0.6667, 0.1667, 0.3452], ["H", 0.8333, 0.5, 0.3452], ["H", 0.0, 0.8333, 0.3452], ["H", 0.0, 0.3333, 0.3452], ["Si", 0.9943, 0.5005, 0.0002], ["Si", 0.168, 0.8351, 0.999], ["Si", 0.9983, 0.999, 0.9995], ["Si", 0.1615, 0.3341, 0.998], ["Si", 0.3325, 0.6677, 0.9983], ["Si", 0.3304, 0.165, 0.9993], ["Si", 0.4932, 0.4968, 0.9981], ["Si", 0.667, 0.8321, 0.9987], ["Si", 0.5092, 0.0067, 0.9993], ["Si", 0.6634, 0.3345, 0.0008], ["Si", 0.8353, 0.6635, 0.0016], ["Si", 0.8299, 0.165, 0.003], ["C", 0.1651, 0.6662, 0.0128], ["C", 0.337, 0.0008, 0.0128], ["C", 0.1645, 0.1672, 0.0129], ["C", 0.3306, 0.5009, 0.0127], ["C", 0.5007, 0.8348, 0.0125], ["C", 0.4957, 0.333, 0.0135], ["C", 0.6652, 0.6636, 0.0125], ["C", 0.8321, 0.998, 0.0142], ["C", 0.666, 0.1694, 0.0153], ["C", 0.831, 0.4984, 0.0153], ["C", 0.0008, 0.8335, 0.0139], ["C", 0.9974, 0.3347, 0.0137], ["Si", 0.1666, 0.6666, 0.055], ["Si", 0.3343, 0.0001, 0.055], ["Si", 0.1664, 0.167, 0.0549], ["Si", 0.3329, 0.5001, 0.0548], ["Si", 0.5, 0.8336, 0.0549], ["Si", 0.4989, 0.3335, 0.0553], ["Si", 0.666, 0.6659, 0.0549], ["Si", 0.8331, 0.9991, 0.0556], ["Si", 0.6658, 0.1668, 0.0563], ["Si", 0.833, 0.4996, 0.0563], ["Si", 0.0005, 0.8337, 0.0555], ["Si", 0.0001, 0.3341, 0.0556], ["C", 0.1667, 0.5, 0.0694], ["C", 0.3333, 0.8333, 0.0694], ["C", 0.1667, 1.0, 0.0694], ["C", 0.3333, 0.3333, 0.0694], ["C", 0.5, 0.6667, 0.0694], ["C", 0.5, 0.1667, 0.0694], ["C", 0.6667, 0.5, 0.0694], ["C", 0.8333, 0.8333, 0.0694], ["C", 0.6667, 1.0, 0.0694], ["C", 0.8333, 0.3333, 0.0694], ["C", 0.0, 0.6667, 0.0694], ["C", 0.0, 0.1667, 0.0694], ["Si", 0.1667, 0.5, 0.1112], ["Si", 0.3333, 0.8333, 0.1112], ["Si", 0.1667, 1.0, 0.1112], ["Si", 0.3333, 0.3333, 0.1112], ["Si", 0.5, 0.6667, 0.1112], ["Si", 0.5, 0.1667, 0.1112], ["Si", 0.6667, 0.5, 0.1112], ["Si", 0.8333, 0.8333, 0.1112], ["Si", 0.6667, 1.0, 0.1112], ["Si", 0.8333, 0.3333, 0.1112], ["Si", 0.0, 0.6667, 0.1112], ["Si", 0.0, 0.1667, 0.1112], ["C", 0.1667, 0.6667, 0.1251], ["C", 0.3333, 0.0, 0.1251], ["C", 0.1667, 0.1667, 0.1251], ["C", 0.3333, 0.5, 0.1251], ["C", 0.5, 0.8333, 0.1251], ["C", 0.5, 0.3333, 0.1251], ["C", 0.6667, 0.6667, 0.1251], ["C", 0.8333, 0.0, 0.1251], ["C", 0.6667, 0.1667, 0.1251], ["C", 0.8333, 0.5, 0.1251], ["C", 0.0, 0.8333, 0.1251], ["C", 0.0, 0.3333, 0.1251], ["Si", 0.1667, 0.6667, 0.1668], ["Si", 0.3333, 0.0, 0.1668], ["Si", 0.1667, 0.1667, 0.1668], ["Si", 0.3333, 0.5, 0.1668], ["Si", 0.5, 0.8333, 0.1668], ["Si", 0.5, 0.3333, 0.1668], ["Si", 0.6667, 0.6667, 0.1668], ["Si", 0.8333, 0.0, 0.1668], ["Si", 0.6667, 0.1667, 0.1668], ["Si", 0.8333, 0.5, 0.1668], ["Si", 0.0, 0.8333, 0.1668], ["Si", 0.0, 0.3333, 0.1668], ["C", 1.0, 0.5, 0.1806], ["C", 0.1667, 0.8333, 0.1806], ["C", 0.0, 0.0, 0.1806], ["C", 0.1667, 0.3333, 0.1806], ["C", 0.3333, 0.6667, 0.1806], ["C", 0.3333, 0.1667, 0.1806], ["C", 0.5, 0.5, 0.1806], ["C", 0.6667, 0.8333, 0.1806], ["C", 0.5, 1.0, 0.1806], ["C", 0.6667, 0.3333, 0.1806], ["C", 0.8333, 0.6667, 0.1806], ["C", 0.8333, 0.1667, 0.1806], ["Si", 1.0, 0.5, 0.2224], ["Si", 0.1667, 0.8333, 0.2224], ["Si", 0.0, 0.0, 0.2224], ["Si", 0.1667, 0.3333, 0.2224], ["Si", 0.3333, 0.6667, 0.2224], ["Si", 0.3333, 0.1667, 0.2224], ["Si", 0.5, 0.5, 0.2224], ["Si", 0.6667, 0.8333, 0.2224], ["Si", 0.5, 1.0, 0.2224], ["Si", 0.6667, 0.3333, 0.2224], ["Si", 0.8333, 0.6667, 0.2224], ["Si", 0.8333, 0.1667, 0.2224], ["C", 0.1667, 0.6667, 0.2363], ["C", 0.3333, 0.0, 0.2363], ["C", 0.1667, 0.1667, 0.2363], ["C", 0.3333, 0.5, 0.2363], ["C", 0.5, 0.8333, 0.2363], ["C", 0.5, 0.3333, 0.2363], ["C", 0.6667, 0.6667, 0.2363], ["C", 0.8333, 0.0, 0.2363], ["C", 0.6667, 0.1667, 0.2363], ["C", 0.8333, 0.5, 0.2363], ["C", 0.0, 0.8333, 0.2363], ["C", 0.0, 0.3333, 0.2363], ["H", 0.1667, 0.6667, 0.2599], ["H", 0.3333, 0.0, 0.2599], ["H", 0.1667, 0.1667, 0.2599], ["H", 0.3333, 0.5, 0.2599], ["H", 0.5, 0.8333, 0.2599], ["H", 0.5, 0.3333, 0.2599], ["H", 0.6667, 0.6667, 0.2599], ["H", 0.8333, 0.0, 0.2599], ["H", 0.6667, 0.1667, 0.2599], ["H", 0.8333, 0.5, 0.2599], ["H", 0.0, 0.8333, 0.2599], ["H", 0.0, 0.3333, 0.2599], ["O", 0.7222, 0.4406, 0.7045], ["O", 0.4995, 0.2264, 0.7207], ["O", 0.3277, 0.1594, 0.9631], ["O", 0.9302, 0.3926, 0.8044], ["O", 0.1247, 0.5692, 0.7748], ["O", 0.4749, 0.4826, 0.9616], ["In", 0.23, 0.1299, 0.8408], ["In", 0.8029, 0.6745, 0.7353], ["O", 0.61, 0.3965, 0.8966], ["B", 0.6137, 0.9971, 0.7724], ["B", 0.296, 0.3351, 0.8878], ["O", 0.491, 0.9252, 0.7507], ["B", 0.8445, 0.1699, 0.848], ["O", 0.0059, 0.157, 0.9101], ["O", 0.2475, 0.9514, 0.6926], ["O", 0.1756, 0.6663, 0.7072], ["In", 0.9809, 0.7429, 0.8778], ["O", 0.4438, 0.7779, 0.9065], ["O", 0.366, 0.6111, 0.708], ["O", 0.9896, 0.9871, 0.9636], ["B", 0.762, 0.8953, 0.7457], ["O", 0.7288, 0.188, 0.9227], ["O", 0.1884, 0.762, 0.892], ["B", 0.7328, 0.6977, 0.8449], ["O", 0.6389, 0.759, 0.7385], ["O", 0.0002, 0.8055, 0.704], ["O", 0.8696, 0.0746, 0.834], ["O", 0.6375, 0.3921, 0.8157], ["O", 0.3095, 0.2702, 0.9123], ["In", 0.4007, 0.0598, 0.7549], ["O", 0.1709, 0.84, 0.9632], ["In", 0.5007, 0.6672, 0.6697], ["O", 0.9702, 0.5033, 0.9633], ["O", 0.3324, 0.1838, 0.6412], ["O", 0.6287, 0.7022, 0.8283], ["B", 0.9476, 0.1069, 0.714], ["O", 0.3829, 0.3471, 0.8229], ["In", 0.6909, 0.5034, 0.6637], ["O", 0.9056, 0.5828, 0.9188], ["O", 0.8565, 0.6832, 0.6415], ["O", 0.7897, 0.1423, 0.6418], ["In", 0.1303, 0.5474, 0.8683], ["O", 0.1876, 0.9422, 0.8623], ["B", 0.6587, 0.0977, 0.6556], ["B", 0.2757, 0.263, 0.6554], ["O", 0.5737, 0.91, 0.8005], ["O", 0.3132, 0.2854, 0.6848], ["O", 0.8725, 0.7972, 0.8413], ["B", 0.6143, 0.3645, 0.7238], ["O", 0.8555, 0.8587, 0.7639], ["In", 0.4088, 0.3873, 0.7657], ["O", 0.2007, 0.3185, 0.6418], ["B", 0.9978, 0.3547, 0.7219], ["O", 0.4503, 0.1763, 0.8373], ["B", 0.0346, 0.2145, 0.8833], ["B", 0.0742, 0.4851, 0.8012], ["O", 0.8415, 0.9631, 0.7152], ["B", 0.2742, 0.9181, 0.883], ["In", 0.5102, 0.0219, 0.8277], ["In", 0.5025, 0.3181, 0.9375], ["O", 0.8119, 0.1596, 0.9669], ["O", 0.8503, 0.6518, 0.9648], ["B", 0.0076, 0.5468, 0.757], ["O", 0.1091, 0.0028, 0.8044], ["B", 0.9095, 0.5784, 0.9474], ["O", 0.6477, 0.3215, 0.6406], ["In", 0.4406, 0.1127, 0.6774], ["O", 0.6261, 0.4428, 0.7502], ["B", 0.2186, 0.5681, 0.7057], ["In", 0.3832, 0.5654, 0.9267], ["In", 0.7267, 0.3795, 0.8578], ["In", 0.8052, 0.7974, 0.9371], ["B", 0.6887, 0.127, 0.9489], ["O", 0.9174, 0.2092, 0.7235], ["O", 0.6238, 0.6215, 0.9139], ["O", 0.0015, 0.0046, 0.6417], ["In", 0.3991, 0.5537, 0.8293], ["O", 0.9521, 0.2631, 0.8687], ["O", 0.2514, 0.2911, 0.7358], ["O", 0.1219, 0.4211, 0.7055], ["O", 0.3129, 0.0056, 0.9099], ["In", 0.7873, 0.9047, 0.8049], ["O", 0.2876, 0.9165, 0.7965], ["B", 0.1866, 0.9467, 0.798], ["O", 0.9197, 0.6018, 0.7634], ["O", 0.5229, 0.022, 0.6395], ["In", 0.9743, 0.3176, 0.9337], ["O", 0.636, 0.1168, 0.6836], ["O", 0.721, 0.1829, 0.8468], ["O", 0.5093, 0.5044, 0.6417], ["O", 0.7448, 0.0013, 0.7627], ["O", 0.144, 0.338, 0.9628], ["O", 0.0034, 0.5217, 0.644], ["O", 0.6991, 0.5871, 0.8655], ["O", 0.5461, 0.0301, 0.9618], ["In", 0.0972, 0.7096, 0.67], ["O", 0.1696, 0.499, 0.8235], ["B", 0.4817, 0.2883, 0.8151], ["O", 0.6674, 0.8274, 0.9629], ["In", 0.7536, 0.366, 0.7809], ["O", 0.6187, 0.1367, 0.7789], ["O", 0.3416, 0.6695, 0.6432], ["O", 0.6901, 0.6703, 0.6895], ["O", 0.3665, 0.6951, 0.8566], ["O", 0.159, 0.4732, 0.9089], ["B", 0.4131, 0.7976, 0.8779], ["B", 0.1468, 0.9108, 0.7146], ["B", 0.2144, 0.2453, 0.7083], ["O", 0.0754, 0.1361, 0.7012], ["O", 0.1695, 0.2481, 0.8692], ["O", 0.6728, 0.8331, 0.6432], ["O", 0.947, 0.4296, 0.7378], ["O", 0.3358, 0.6768, 0.9618], ["O", 0.3877, 0.4714, 0.8799], ["O", 0.4247, 0.2235, 0.7855], ["B", 0.6353, 0.5365, 0.8929], ["O", 0.6633, 0.3367, 0.9651], ["O", 0.4036, 0.5612, 0.7816], ["In", 0.4346, 0.713, 0.7508], ["O", 0.9395, 0.5465, 0.8587], ["In", 0.8649, 0.8649, 0.6723], ["In", 0.1499, 0.055, 0.9296], ["In", 0.3255, 0.843, 0.9352], ["O", 0.1815, 0.9536, 0.7428], ["O", 0.9693, 0.8813, 0.9079], ["O", 0.4188, 0.9298, 0.8701], ["O", 0.1898, 0.8605, 0.6388]]}, "structure_after_r2scan": {"lattice_angstrom": [[9.228, 5.328, 0.0], [-9.228, 5.328, 0.0], [0.0, 0.0, 45.29]], "sites_fractional": [["Si", 0.0, 0.4998, 0.6073], ["Si", 0.1705, 0.8375, 0.6053], ["Si", 0.0002, 0.9991, 0.6059], ["Si", 0.1719, 0.3295, 0.6061], ["Si", 0.3354, 0.6671, 0.6065], ["Si", 0.3344, 0.1677, 0.6034], ["Si", 0.5045, 0.5016, 0.6055], ["Si", 0.6694, 0.8332, 0.6066], ["Si", 0.5036, 0.0019, 0.6031], ["Si", 0.6647, 0.3305, 0.6045], ["Si", 0.8407, 0.6705, 0.6045], ["Si", 0.8272, 0.1614, 0.606], ["C", 0.1683, 0.6669, 0.5924], ["C", 0.3366, 0.0025, 0.5911], ["C", 0.1668, 0.1645, 0.5909], ["C", 0.3354, 0.5004, 0.5925], ["C", 0.5017, 0.8324, 0.592], ["C", 0.5002, 0.3343, 0.5909], ["C", 0.6702, 0.6678, 0.5917], ["C", 0.8336, 0.9993, 0.5919], ["C", 0.6681, 0.1678, 0.5899], ["C", 0.8339, 0.4988, 0.5918], ["C", 0.0041, 0.8359, 0.5909], ["C", 0.0012, 0.3305, 0.5945], ["Si", 0.1668, 0.6665, 0.5502], ["Si", 0.3336, 0.0004, 0.5493], ["Si", 0.1662, 0.166, 0.5494], ["Si", 0.3336, 0.5002, 0.5501], ["Si", 0.5004, 0.8327, 0.5498], ["Si", 0.5, 0.3338, 0.5493], ["Si", 0.6672, 0.6669, 0.5498], ["Si", 0.8331, 0.9995, 0.55], ["Si", 0.6672, 0.1671, 0.549], ["Si", 0.8335, 0.4997, 0.5499], ["Si", 0.0006, 0.8338, 0.5495], ["Si", 0.0002, 0.3326, 0.5507], ["C", 0.1667, 0.5, 0.5357], ["C", 0.3333, 0.8333, 0.5357], ["C", 0.1667, 1.0, 0.5357], ["C", 0.3333, 0.3333, 0.5357], ["C", 0.5, 0.6667, 0.5357], ["C", 0.5, 0.1667, 0.5357], ["C", 0.6667, 0.5, 0.5357], ["C", 0.8333, 0.8333, 0.5357], ["C", 0.6667, 1.0, 0.5357], ["C", 0.8333, 0.3333, 0.5357], ["C", 0.0, 0.6667, 0.5357], ["C", 0.0, 0.1667, 0.5357], ["Si", 0.1667, 0.5, 0.4939], ["Si", 0.3333, 0.8333, 0.4939], ["Si", 0.1667, 1.0, 0.4939], ["Si", 0.3333, 0.3333, 0.4939], ["Si", 0.5, 0.6667, 0.4939], ["Si", 0.5, 0.1667, 0.4939], ["Si", 0.6667, 0.5, 0.4939], ["Si", 0.8333, 0.8333, 0.4939], ["Si", 0.6667, 1.0, 0.4939], ["Si", 0.8333, 0.3333, 0.4939], ["Si", 0.0, 0.6667, 0.4939], ["Si", 0.0, 0.1667, 0.4939], ["C", 0.1667, 0.6667, 0.48], ["C", 0.3333, 0.0, 0.48], ["C", 0.1667, 0.1667, 0.48], ["C", 0.3333, 0.5, 0.48], ["C", 0.5, 0.8333, 0.48], ["C", 0.5, 0.3333, 0.48], ["C", 0.6667, 0.6667, 0.48], ["C", 0.8333, 0.0, 0.48], ["C", 0.6667, 0.1667, 0.48], ["C", 0.8333, 0.5, 0.48], ["C", 0.0, 0.8333, 0.48], ["C", 0.0, 0.3333, 0.48], ["Si", 0.1667, 0.6667, 0.4383], ["Si", 0.3333, 0.0, 0.4383], ["Si", 0.1667, 0.1667, 0.4383], ["Si", 0.3333, 0.5, 0.4383], ["Si", 0.5, 0.8333, 0.4383], ["Si", 0.5, 0.3333, 0.4383], ["Si", 0.6667, 0.6667, 0.4383], ["Si", 0.8333, 0.0, 0.4383], ["Si", 0.6667, 0.1667, 0.4383], ["Si", 0.8333, 0.5, 0.4383], ["Si", 0.0, 0.8333, 0.4383], ["Si", 0.0, 0.3333, 0.4383], ["C", 1.0, 0.5, 0.4245], ["C", 0.1667, 0.8333, 0.4245], ["C", 0.0, 0.0, 0.4245], ["C", 0.1667, 0.3333, 0.4245], ["C", 0.3333, 0.6667, 0.4245], ["C", 0.3333, 0.1667, 0.4245], ["C", 0.5, 0.5, 0.4245], ["C", 0.6667, 0.8333, 0.4245], ["C", 0.5, 1.0, 0.4245], ["C", 0.6667, 0.3333, 0.4245], ["C", 0.8333, 0.6667, 0.4245], ["C", 0.8333, 0.1667, 0.4245], ["Si", 1.0, 0.5, 0.3827], ["Si", 0.1667, 0.8333, 0.3827], ["Si", 0.0, 0.0, 0.3827], ["Si", 0.1667, 0.3333, 0.3827], ["Si", 0.3333, 0.6667, 0.3827], ["Si", 0.3333, 0.1667, 0.3827], ["Si", 0.5, 0.5, 0.3827], ["Si", 0.6667, 0.8333, 0.3827], ["Si", 0.5, 1.0, 0.3827], ["Si", 0.6667, 0.3333, 0.3827], ["Si", 0.8333, 0.6667, 0.3827], ["Si", 0.8333, 0.1667, 0.3827], ["C", 0.1667, 0.6667, 0.3688], ["C", 0.3333, 0.0, 0.3688], ["C", 0.1667, 0.1667, 0.3688], ["C", 0.3333, 0.5, 0.3688], ["C", 0.5, 0.8333, 0.3688], ["C", 0.5, 0.3333, 0.3688], ["C", 0.6667, 0.6667, 0.3688], ["C", 0.8333, 0.0, 0.3688], ["C", 0.6667, 0.1667, 0.3688], ["C", 0.8333, 0.5, 0.3688], ["C", 0.0, 0.8333, 0.3688], ["C", 0.0, 0.3333, 0.3688], ["H", 0.1667, 0.6667, 0.3452], ["H", 0.3333, 0.0, 0.3452], ["H", 0.1667, 0.1667, 0.3452], ["H", 0.3333, 0.5, 0.3452], ["H", 0.5, 0.8333, 0.3452], ["H", 0.5, 0.3333, 0.3452], ["H", 0.6667, 0.6667, 0.3452], ["H", 0.8333, 0.0, 0.3452], ["H", 0.6667, 0.1667, 0.3452], ["H", 0.8333, 0.5, 0.3452], ["H", 0.0, 0.8333, 0.3452], ["H", 0.0, 0.3333, 0.3452], ["Si", 0.9937, 0.4992, 0.0003], ["Si", 0.1666, 0.8333, 0.9988], ["Si", 0.9967, 0.9968, 0.9989], ["Si", 0.1623, 0.3344, 0.9981], ["Si", 0.3311, 0.6669, 0.999], ["Si", 0.3291, 0.1634, 0.9988], ["Si", 0.4923, 0.495, 0.9993], ["Si", 0.6655, 0.8297, 0.9985], ["Si", 0.5079, 0.0053, 0.9992], ["Si", 0.6623, 0.3333, 0.0005], ["Si", 0.8343, 0.6622, 0.0016], ["Si", 0.829, 0.1637, 0.0027], ["C", 0.1638, 0.6651, 0.013], ["C", 0.3359, 0.9996, 0.0124], ["C", 0.1636, 0.1661, 0.0124], ["C", 0.3298, 0.5003, 0.0131], ["C", 0.4999, 0.834, 0.0124], ["C", 0.4947, 0.3307, 0.0136], ["C", 0.6646, 0.6625, 0.0126], ["C", 0.831, 0.9969, 0.0138], ["C", 0.6655, 0.1682, 0.015], ["C", 0.83, 0.497, 0.0151], ["C", 0.9998, 0.8323, 0.0137], ["C", 0.9968, 0.3331, 0.0134], ["Si", 0.1661, 0.6663, 0.0551], ["Si", 0.3342, 0.9999, 0.0549], ["Si", 0.1662, 0.1668, 0.0547], ["Si", 0.3325, 0.4999, 0.0551], ["Si", 0.5, 0.8336, 0.0549], ["Si", 0.4987, 0.3328, 0.0553], ["Si", 0.6661, 0.6658, 0.0551], ["Si", 0.833, 0.9989, 0.0555], ["Si", 0.6657, 0.1667, 0.0561], ["Si", 0.8327, 0.4993, 0.0562], ["Si", 0.0003, 0.8334, 0.0554], ["Si", 0.9999, 0.3337, 0.0555], ["C", 0.1667, 0.5, 0.0694], ["C", 0.3333, 0.8333, 0.0694], ["C", 0.1667, 1.0, 0.0694], ["C", 0.3333, 0.3333, 0.0694], ["C", 0.5, 0.6667, 0.0694], ["C", 0.5, 0.1667, 0.0694], ["C", 0.6667, 0.5, 0.0694], ["C", 0.8333, 0.8333, 0.0694], ["C", 0.6667, 1.0, 0.0694], ["C", 0.8333, 0.3333, 0.0694], ["C", 0.0, 0.6667, 0.0694], ["C", 0.0, 0.1667, 0.0694], ["Si", 0.1667, 0.5, 0.1112], ["Si", 0.3333, 0.8333, 0.1112], ["Si", 0.1667, 1.0, 0.1112], ["Si", 0.3333, 0.3333, 0.1112], ["Si", 0.5, 0.6667, 0.1112], ["Si", 0.5, 0.1667, 0.1112], ["Si", 0.6667, 0.5, 0.1112], ["Si", 0.8333, 0.8333, 0.1112], ["Si", 0.6667, 1.0, 0.1112], ["Si", 0.8333, 0.3333, 0.1112], ["Si", 0.0, 0.6667, 0.1112], ["Si", 0.0, 0.1667, 0.1112], ["C", 0.1667, 0.6667, 0.1251], ["C", 0.3333, 0.0, 0.1251], ["C", 0.1667, 0.1667, 0.1251], ["C", 0.3333, 0.5, 0.1251], ["C", 0.5, 0.8333, 0.1251], ["C", 0.5, 0.3333, 0.1251], ["C", 0.6667, 0.6667, 0.1251], ["C", 0.8333, 0.0, 0.1251], ["C", 0.6667, 0.1667, 0.1251], ["C", 0.8333, 0.5, 0.1251], ["C", 0.0, 0.8333, 0.1251], ["C", 0.0, 0.3333, 0.1251], ["Si", 0.1667, 0.6667, 0.1668], ["Si", 0.3333, 0.0, 0.1668], ["Si", 0.1667, 0.1667, 0.1668], ["Si", 0.3333, 0.5, 0.1668], ["Si", 0.5, 0.8333, 0.1668], ["Si", 0.5, 0.3333, 0.1668], ["Si", 0.6667, 0.6667, 0.1668], ["Si", 0.8333, 0.0, 0.1668], ["Si", 0.6667, 0.1667, 0.1668], ["Si", 0.8333, 0.5, 0.1668], ["Si", 0.0, 0.8333, 0.1668], ["Si", 0.0, 0.3333, 0.1668], ["C", 1.0, 0.5, 0.1806], ["C", 0.1667, 0.8333, 0.1806], ["C", 0.0, 0.0, 0.1806], ["C", 0.1667, 0.3333, 0.1806], ["C", 0.3333, 0.6667, 0.1806], ["C", 0.3333, 0.1667, 0.1806], ["C", 0.5, 0.5, 0.1806], ["C", 0.6667, 0.8333, 0.1806], ["C", 0.5, 1.0, 0.1806], ["C", 0.6667, 0.3333, 0.1806], ["C", 0.8333, 0.6667, 0.1806], ["C", 0.8333, 0.1667, 0.1806], ["Si", 1.0, 0.5, 0.2224], ["Si", 0.1667, 0.8333, 0.2224], ["Si", 0.0, 0.0, 0.2224], ["Si", 0.1667, 0.3333, 0.2224], ["Si", 0.3333, 0.6667, 0.2224], ["Si", 0.3333, 0.1667, 0.2224], ["Si", 0.5, 0.5, 0.2224], ["Si", 0.6667, 0.8333, 0.2224], ["Si", 0.5, 1.0, 0.2224], ["Si", 0.6667, 0.3333, 0.2224], ["Si", 0.8333, 0.6667, 0.2224], ["Si", 0.8333, 0.1667, 0.2224], ["C", 0.1667, 0.6667, 0.2363], ["C", 0.3333, 0.0, 0.2363], ["C", 0.1667, 0.1667, 0.2363], ["C", 0.3333, 0.5, 0.2363], ["C", 0.5, 0.8333, 0.2363], ["C", 0.5, 0.3333, 0.2363], ["C", 0.6667, 0.6667, 0.2363], ["C", 0.8333, 0.0, 0.2363], ["C", 0.6667, 0.1667, 0.2363], ["C", 0.8333, 0.5, 0.2363], ["C", 0.0, 0.8333, 0.2363], ["C", 0.0, 0.3333, 0.2363], ["H", 0.1667, 0.6667, 0.2599], ["H", 0.3333, 0.0, 0.2599], ["H", 0.1667, 0.1667, 0.2599], ["H", 0.3333, 0.5, 0.2599], ["H", 0.5, 0.8333, 0.2599], ["H", 0.5, 0.3333, 0.2599], ["H", 0.6667, 0.6667, 0.2599], ["H", 0.8333, 0.0, 0.2599], ["H", 0.6667, 0.1667, 0.2599], ["H", 0.8333, 0.5, 0.2599], ["H", 0.0, 0.8333, 0.2599], ["H", 0.0, 0.3333, 0.2599], ["O", 0.7288, 0.4389, 0.7054], ["O", 0.5056, 0.2224, 0.72], ["O", 0.3258, 0.1569, 0.9624], ["O", 0.9197, 0.3605, 0.8066], ["O", 0.1082, 0.5491, 0.7784], ["O", 0.4702, 0.4766, 0.9631], ["In", 0.2143, 0.0917, 0.8348], ["In", 0.7988, 0.6545, 0.7347], ["O", 0.6008, 0.3858, 0.8954], ["B", 0.623, 0.9834, 0.7722], ["B", 0.2914, 0.3156, 0.8843], ["O", 0.5132, 0.9206, 0.7465], ["B", 0.8332, 0.1406, 0.8474], ["O", 0.0086, 0.1482, 0.9106], ["O", 0.2664, 0.9573, 0.7032], ["O", 0.1974, 0.6532, 0.706], ["In", 0.9665, 0.7215, 0.8784], ["O", 0.4314, 0.7618, 0.9068], ["O", 0.3872, 0.5986, 0.7089], ["O", 0.9863, 0.9827, 0.963], ["B", 0.7692, 0.8809, 0.7454], ["O", 0.7276, 0.1869, 0.9218], ["O", 0.1771, 0.7452, 0.8923], ["B", 0.728, 0.6777, 0.8426], ["O", 0.6443, 0.7435, 0.7399], ["O", 0.0057, 0.8026, 0.7072], ["O", 0.8578, 0.0448, 0.8334], ["O", 0.636, 0.3798, 0.8216], ["O", 0.3058, 0.2739, 0.9121], ["In", 0.4248, 0.0533, 0.7529], ["O", 0.169, 0.836, 0.963], ["In", 0.5158, 0.6678, 0.6702], ["O", 0.9683, 0.4994, 0.9632], ["O", 0.33, 0.1774, 0.6413], ["O", 0.6231, 0.6737, 0.8252], ["B", 0.9425, 0.0955, 0.7149], ["O", 0.3703, 0.319, 0.8171], ["In", 0.7044, 0.5005, 0.6637], ["O", 0.8936, 0.5688, 0.9191], ["O", 0.8575, 0.6808, 0.6407], ["O", 0.787, 0.1399, 0.6417], ["In", 0.1291, 0.5399, 0.8684], ["O", 0.1708, 0.9174, 0.8612], ["B", 0.6561, 0.0928, 0.6555], ["B", 0.2713, 0.2546, 0.6556], ["O", 0.5519, 0.8823, 0.7976], ["O", 0.3057, 0.2681, 0.6853], ["O", 0.8697, 0.7695, 0.8361], ["B", 0.614, 0.3636, 0.7237], ["O", 0.8709, 0.8453, 0.7604], ["In", 0.3976, 0.3639, 0.7671], ["O", 0.2016, 0.3163, 0.6422], ["B", 0.0123, 0.3484, 0.7243], ["O", 0.4379, 0.1532, 0.8361], ["B", 0.03, 0.19, 0.8823], ["B", 0.0617, 0.4596, 0.8039], ["O", 0.8336, 0.9542, 0.7152], ["B", 0.2598, 0.8997, 0.8822], ["In", 0.4898, 0.9927, 0.8258], ["In", 0.5001, 0.3199, 0.9375], ["O", 0.8113, 0.1607, 0.9662], ["O", 0.8466, 0.6472, 0.9646], ["B", 0.9949, 0.5235, 0.7597], ["O", 0.1018, 0.9935, 0.7968], ["B", 0.9027, 0.5699, 0.9477], ["O", 0.6475, 0.3172, 0.6405], ["In", 0.4356, 0.1076, 0.6775], ["O", 0.6115, 0.4447, 0.7477], ["B", 0.2414, 0.5545, 0.7078], ["In", 0.3603, 0.5413, 0.9307], ["In", 0.7217, 0.347, 0.8624], ["In", 0.793, 0.7846, 0.9363], ["B", 0.6868, 0.1272, 0.9484], ["O", 0.9251, 0.2029, 0.7266], ["O", 0.5982, 0.5969, 0.9148], ["O", 0.0051, 0.0053, 0.6416], ["In", 0.393, 0.5312, 0.8292], ["O", 0.9412, 0.2319, 0.8682], ["O", 0.2453, 0.2409, 0.7373], ["O", 0.1446, 0.4076, 0.7104], ["O", 0.2991, 0.9919, 0.9087], ["In", 0.8248, 0.8894, 0.8032], ["O", 0.295, 0.937, 0.7917], ["B", 0.1774, 0.9433, 0.7811], ["O", 0.894, 0.5635, 0.766], ["O", 0.5193, 0.0188, 0.6395], ["In", 0.9735, 0.3088, 0.9332], ["O", 0.6311, 0.1087, 0.6837], ["O", 0.7085, 0.1527, 0.8467], ["O", 0.5133, 0.5019, 0.6423], ["O", 0.7544, 0.9797, 0.7658], ["O", 0.1514, 0.3473, 0.9624], ["O", 0.9997, 0.5071, 0.6431], ["O", 0.708, 0.599, 0.8685], ["O", 0.5454, 0.0293, 0.9612], ["In", 0.1583, 0.684, 0.6643], ["O", 0.1608, 0.476, 0.8255], ["B", 0.4829, 0.2724, 0.8154], ["O", 0.6632, 0.8218, 0.9628], ["In", 0.74, 0.3453, 0.7859], ["O", 0.6331, 0.1221, 0.7782], ["O", 0.3386, 0.6682, 0.6436], ["O", 0.7052, 0.67, 0.6891], ["O", 0.3653, 0.6825, 0.8563], ["O", 0.1566, 0.4585, 0.9078], ["B", 0.4053, 0.783, 0.878], ["B", 0.1414, 0.8936, 0.7194], ["B", 0.2081, 0.2204, 0.7091], ["O", 0.0664, 0.1205, 0.7007], ["O", 0.1608, 0.213, 0.868], ["O", 0.6721, 0.8311, 0.643], ["O", 0.9622, 0.4311, 0.7363], ["O", 0.3309, 0.6736, 0.9625], ["O", 0.3854, 0.4423, 0.8724], ["O", 0.4727, 0.2312, 0.7835], ["B", 0.6224, 0.5258, 0.8925], ["O", 0.6606, 0.3336, 0.9647], ["O", 0.3811, 0.5357, 0.7814], ["In", 0.4511, 0.7104, 0.7555], ["O", 0.9293, 0.5225, 0.8603], ["In", 0.8873, 0.8592, 0.6729], ["In", 0.1437, 0.0468, 0.9289], ["In", 0.3252, 0.8404, 0.9353], ["O", 0.1641, 0.9202, 0.75], ["O", 0.9568, 0.8681, 0.9069], ["O", 0.4056, 0.9127, 0.8697], ["O", 0.1874, 0.8559, 0.6411]]}, "definitions": "The barrier for holes is the channel's valence edge less the insulator's, and that for electrons is the insulator's conduction edge less the channel's. By our own rule, the glass's valence edge passes over one filled level for every 20 anions, which in oxides usually puts it 0.2 to 0.7 eV under the highest, and with nitrogen can put it further. Its conduction edge passes over up to as many empty levels that are spread over fewer than ten atoms.", "run_times": ["r²SCAN and HSE06 on the channel's crystal (8 atoms): 8 s on 16 vCPUs (Intel Xeon).", "melt, quench and vibrations of the glass with PET-MAD, 6 runs (125 atoms): 1,385 to 3,505 s each on 4 vCPUs (AMD EPYC, Intel Xeon).", "r²SCAN relaxation of the glass in the DFT code, 6 runs (125 atoms): 205 to 581 s each on 16 vCPUs (AMD EPYC, Intel Xeon).", "levels of the glass in the DFT code, once with HSE06 and twice with dielectric-dependent PBE0, 6 runs (125 atoms): 385 to 1,865 s each on 16 vCPUs (AMD EPYC, Intel Xeon).", "melt and quench of the insulator on the channel with PET-MAD, 10 runs (295 atoms): 1,582 to 6,451 s each on 16 vCPUs (AMD EPYC).", "r²SCAN relaxation of the stack in the DFT code, 10 runs (391 atoms): 190 to 1,084 s each on 16 vCPUs (AMD EPYC, Intel Xeon)."]}